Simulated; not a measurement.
{"conductor": "NiAl (CsCl type)", "boundary": "Σ7 (321)[-111] symmetric tilt boundary", "disorientation_deg": 38.2, "guest": "P in place of Al", "series": ["The resistance that guests add to the Σ7 (321)[-111] symmetric tilt boundary of NiAl (CsCl type)", "The resistance that P adds to conductors' grain boundaries"], "method": "Landauer transmission at zero bias between two semi-infinite perfect crystals, from plane-wave PAW DFT in our DFT code, in r²SCAN, PBEsol and LAK (the meta-GGA of Lebeda, Aschebrock and Kümmel), all on one structure. The junction's potential comes from a slab of 132 atoms, with about 15 Å or more of each crystal, k-points that span 38 Å or more, a Gaussian smearing of 0.1 eV and no search for lower electronic states. Each crystal's potential comes from a bulk run of its own. The plane waves fade out smoothly around 480 eV in r²SCAN, 360 eV in PBEsol and 570 eV in LAK. The conductance per area, G, is averaged over the electrons' energies at 300 K, with the atoms at rest, and is summed over 482 inequivalent k-points in r²SCAN, which the program refined. With G₁ and G₂ the perfect crystals' ballistic conductances, the specific resistance is 1/G − (1/G₁ + 1/G₂)/2, a formula that takes the arriving electrons' directions to be randomised. 1 fΩ m² is 10⁻¹⁵ Ω m². Those sizes and methods are of the cell with 3.26 guests per nm². The clean boundary has the same cutoffs, in its own repeat.", "structure_found_by": "The clean boundary is flat, ordered and at 0 K. 787 trials on interatomic potentials, ranked by the learned potential PET-MAD, proposed its forms, at the crystal's own composition. r²SCAN relaxed the best in a periodic bicrystal, whose boundaries are about 13 Å apart, and this is the lowest that ended soundly, or the simplest that ties with it. It was then set between two perfect crystals at r²SCAN's lattice, which were held at the offset of that bicrystal's grains, and r²SCAN relaxed the 20 Å between them again, in a slab with about 7 Å or more of each. At 1.09 guests per nm², a learned potential proposed the guest's sites, r²SCAN relaxed 7 of them, and the lowest sound one was taken. Each denser cell starts from that site in a smaller repeat, with no new search, so it needn't be the lowest form at its coverage, and whether it would form wasn't calculated. Every cell was relaxed as a bicrystal with guests at one of its two boundaries, whose grains could part and slide, and then between perfect crystals as the clean one was. The guests are an ordered array, and not a random one. The dilute guest had no moment over 0.1 μB, so no cell has spin.", "tests": "On 15 ordered grain boundaries in 11 conductors, 25 Å of each crystal in the slab changed the resistance by at most 0.5%. Relaxing a region about 10 Å thicker around each of those boundaries changed its resistance by at most 2%. As a second code, SIESTA with TBtrans repeated 200 of our smaller ordered boundaries in PBEsol, on the same structures and by the same formula. Of those, 95 had a guest, and 183 were drawn at random. It gave no result on 2 more. Our DFT code's whole resistance differed from SIESTA's by a median 1.3%, and by at most 20%. In seven null tests, in which the guest was the host's own atom in a shaken supercell, the resistance came within 1.5% of the clean boundary's, and our margin for a real change is twice that. Without the refined run, what the guests add in the main method moved by a median 0.2% of the clean boundary's resistance, and by at most 3%, in 51 cells of 19 cases. A null test at copper's coherent twin was then 3.6% off, so without that run the margin is 7% at a boundary that reflects under a tenth.", "lab_check": "We found no usable measurement of what a known amount of an impurity adds to a boundary's resistance. On elemental metals' clean boundaries this method missed its lab check, as in earlier studies, since real polycrystals resisted up to several times as much.", "the_dilute_site": {"about": "In r²SCAN, PBEsol and RPBE, on r²SCAN's structures, scaled to each method's lattice, at a fixed length and at 0 K. A negative energy favours the boundary over the guest's lowest such site in the bulk. In 20 tests, twice the area moved such an energy by about 0.04 eV on average (3 to 6% of the mean size), and by 0.2 eV at most. The lab check above isn't of these energies.", "sort": "in place of Al", "distance_from_the_boundary's_plane_A": 1.52, "segregation_energy_eV": {"r²SCAN": -1.02, "PBEsol": -0.93, "RPBE": -0.89}}, "by_coverage": [{"guests_per_nm2": 1.09, "guests'_spacing_along_their_rows_and_between_those_A": [9.1, 10.1], "doubts": ["Some of these results are doubtful; see the notes after them."], "results": {"r²SCAN": {"specific_resistance_fOhm_m2": 0.82, "conductance_per_fOhm_m2": 0.5623, "perfect_crystal's_ballistic_conductance_per_fOhm_m2": 1.04, "percent_of_channels_reflected": 46.1, "program's_estimate_of_the_k_sum's_error_in_the_conductance_percent": 0.7}, "PBEsol": {"specific_resistance_fOhm_m2": 0.789, "conductance_per_fOhm_m2": 0.5736, "perfect_crystal's_ballistic_conductance_per_fOhm_m2": 1.05, "percent_of_channels_reflected": 45.3, "program's_estimate_of_the_k_sum's_error_in_the_conductance_percent": 0.6}, "LAK": {"specific_resistance_fOhm_m2": 0.873, "conductance_per_fOhm_m2": 0.5459, "perfect_crystal's_ballistic_conductance_per_fOhm_m2": 1.04, "percent_of_channels_reflected": 47.7, "program's_estimate_of_the_k_sum's_error_in_the_conductance_percent": 0.7}}, "clean_boundary's_specific_resistance_fOhm_m2": {"r²SCAN": 0.739, "PBEsol": 0.709, "LAK": 0.79}, "added_resistance_fOhm_m2": {"r²SCAN": 0.081, "PBEsol": 0.08, "LAK": 0.082}, "added_as_percent_of_the_clean": {"r²SCAN": 11, "PBEsol": 11, "LAK": 10}, "agreement": "All 3 methods with a value have it raise the resistance, by 10% to 11%.", "in_r²SCAN": {"guest's_neighbours_within_1.25_times_its_shortest_bonds_A": {"Ni": [2.24, 2.25, 2.26, 2.26, 2.28, 2.41, 2.45], "Al": [2.65, 2.68, 2.76]}, "widening_over_the_clean_boundary_A": -0.01, "grains'_slide_from_the_start_A": 0.0, "largest_change_in_a_distance_under_3.5_A_from_the_start_A": 0.03, "guest's_Bader_charge_e": -0.82}, "notes_on_the_results": {"doubts": ["In r²SCAN and PBEsol and LAK this cell or the clean one lacks the second, refined self-consistent run, so their difference is less sure."]}}, {"guests_per_nm2": 3.26, "guests'_spacing_along_their_rows_and_between_those_A": [5.0, 6.2], "doubts": ["Some of these results are doubtful; see the notes after them."], "results": {"r²SCAN": {"specific_resistance_fOhm_m2": 0.888, "conductance_per_fOhm_m2": 0.5424, "perfect_crystal's_ballistic_conductance_per_fOhm_m2": 1.05, "percent_of_channels_reflected": 48.1, "program's_estimate_of_the_k_sum's_error_in_the_conductance_percent": 0.6}, "PBEsol": {"specific_resistance_fOhm_m2": 0.858, "conductance_per_fOhm_m2": 0.5523, "perfect_crystal's_ballistic_conductance_per_fOhm_m2": 1.05, "percent_of_channels_reflected": 47.4, "program's_estimate_of_the_k_sum's_error_in_the_conductance_percent": 0.6}, "LAK": {"specific_resistance_fOhm_m2": 0.932, "conductance_per_fOhm_m2": 0.529, "perfect_crystal's_ballistic_conductance_per_fOhm_m2": 1.04, "percent_of_channels_reflected": 49.3, "program's_estimate_of_the_k_sum's_error_in_the_conductance_percent": 0.6}}, "clean_boundary's_specific_resistance_fOhm_m2": {"r²SCAN": 0.739, "PBEsol": 0.709, "LAK": 0.79}, "added_resistance_fOhm_m2": {"r²SCAN": 0.148, "PBEsol": 0.149, "LAK": 0.141}, "added_as_percent_of_the_clean": {"r²SCAN": 20, "PBEsol": 21, "LAK": 18}, "agreement": "All 3 methods with a value have it raise the resistance, by 18% to 21%.", "in_r²SCAN": {"guest's_neighbours_within_1.25_times_its_shortest_bonds_A": {"Ni": [2.23, 2.24, 2.24, 2.24, 2.28, 2.42, 2.54], "Al": [2.63, 2.69, 2.79]}, "widening_over_the_clean_boundary_A": -0.05, "grains'_slide_from_the_start_A": 0.02, "largest_change_in_a_distance_under_3.5_A_from_the_start_A": 0.08, "guest's_Bader_charge_e": -0.81}, "notes_on_the_results": {"doubts": ["In r²SCAN and PBEsol and LAK this cell or the clean one lacks the second, refined self-consistent run, so their difference is less sure."]}}], "the_boundary": {"about": "In r²SCAN, for the clean boundary in the periodic bicrystal. A bond joins unlike atoms within 3.1 Å. An atom is disturbed if its neighbours lie, as a root mean square, over a tenth of the shortest bond from their places in either grain.", "lattice_constants_A": [2.864, 2.864, 2.864], "energy_J_m2": 1.101, "excess_volume_A3_per_A2": 0.23, "repeat's_area_A2": 30.7, "the_boundary's_plane_is": "no mirror or glide plane", "disturbed_atoms_per_nm2": 52.1, "net_bonds_missing_per_nm2": 16.3, "shortest_distances_A": {"bicrystal": {"Al–Al": 2.64, "Al–Ni": 2.34, "Ni–Ni": 2.56}, "bulk": {"Al–Al": 2.86, "Al–Ni": 2.48, "Ni–Ni": 2.86}}}, "structure_at_3.26_guests_per_nm2": {"guest's_place_among_the_atoms_between_counted_from_0": 21, "repeat_in_the_plane_A": [[4.9602, 0.0, 0.0], [1.6534, 6.1864, 0.0]], "lower_crystal": {"fills_the_heights_below_A": 3.186, "vectors_A": [[-4.9602, 0.0, 0.0], [-1.6534, -6.1864, 0.0], [1.6534, 2.2094, 0.7654]], "atoms_A": [["Ni", 4.878, 4.327, 6.63], ["Al", 5.704, 4.769, 8.926]]}, "atoms_between_A": [["Al", 2.393, 1.679, 3.566], ["Ni", 4.875, 1.675, 3.572], ["Al", 4.045, 3.887, 4.332], ["Ni", 1.561, 3.885, 4.347], ["Al", 5.702, 6.097, 5.1], ["Ni", 3.218, 6.103, 5.091], ["Al", 0.739, 2.117, 5.879], ["Ni", 3.218, 2.12, 5.854], ["Ni", 4.875, 4.328, 6.624], ["Al", 2.395, 4.329, 6.633], ["Al", 2.388, 0.362, 7.381], ["Ni", 4.858, 0.339, 7.409], ["Al", 4.035, 2.554, 8.138], ["Ni", 1.554, 2.586, 8.202], ["Ni", 3.291, 4.764, 8.903], ["Al", 5.704, 4.782, 8.949], ["Al", 0.721, 0.707, 9.64], ["Ni", 3.173, 0.801, 9.715], ["Ni", 4.815, 2.925, 10.452], ["Al", 2.339, 3.212, 10.46], ["Al", 4.127, 5.164, 11.39], ["P", 4.066, 1.247, 11.719], ["Ni", 1.645, 1.299, 11.728], ["Ni", 1.716, 5.425, 11.951], ["Ni", 3.321, 3.174, 12.696], ["Al", 5.767, 3.326, 12.742], ["Ni", 5.003, 1.09, 13.753], ["Al", 2.544, 1.012, 13.849], ["Al", 2.534, 4.93, 14.32], ["Ni", 5.008, 4.909, 14.441], ["Ni", 3.481, 2.77, 15.279], ["Al", 0.957, 2.731, 15.346], ["Ni", 1.703, 0.457, 15.977], ["Al", 4.205, 0.503, 16.003], ["Ni", 1.778, 4.509, 16.736], ["Al", 4.246, 4.504, 16.779], ["Al", 2.584, 2.278, 17.528], ["Ni", 5.049, 2.278, 17.562], ["Ni", 3.398, 0.071, 18.306], ["Al", 0.919, 0.072, 18.305], ["Al", 5.886, 4.057, 19.059], ["Ni", 3.399, 4.057, 19.074], ["Ni", 1.738, 1.852, 19.819], ["Al", 4.221, 1.84, 19.84], ["Al", 4.23, 5.821, 20.598], ["Ni", 1.751, 5.811, 20.607], ["Al", 2.579, 3.603, 21.364], ["Ni", 5.06, 3.606, 21.367], ["Al", 0.929, 1.397, 22.128], ["Ni", 3.412, 1.395, 22.134], ["Al", 5.885, 5.373, 22.897], ["Ni", 3.405, 5.372, 22.888]], "upper_crystal": {"fills_the_heights_above_A": 23.278, "vectors_A": [[4.9602, 0.0, 0.0], [1.6534, 6.1864, 0.0], [-1.6534, -2.2094, 0.7654]], "atoms_A": [["Ni", 5.059, 2.28, 17.538], ["Al", 4.232, 1.838, 19.834]]}}, "run_times": ["r²SCAN relaxation between two leads, in our DFT code (88 atoms): 15 s on one H200.", "r²SCAN relaxation of a bicrystal and its third vector, in our DFT code (204 atoms): 16 s on one H100.", "r²SCAN relaxation of a bicrystal and its third vector, in our DFT code (204 atoms): 167 s on 32 vCPUs (AMD EPYC 9755).", "r²SCAN relaxation between two leads, in our DFT code, 2 runs (88 to 264 atoms): 19 to 31 s each on one H100.", "r²SCAN transmission in our DFT code, 2 runs (132 to 396 atoms): 79 to 322 s each on one H100.", "PBEsol transmission in our DFT code, 2 runs (132 to 396 atoms): 56 to 218 s each on one H100.", "LAK transmission in our DFT code, 2 runs (132 to 396 atoms): 99 to 956 s each on one H100.", "r²SCAN transmission in our DFT code (132 atoms): 1,611 s on 32 vCPUs (AMD EPYC 9755).", "PBEsol transmission in our DFT code (132 atoms): 556 s on 32 vCPUs (AMD EPYC).", "LAK transmission in our DFT code (132 atoms): 3,815 s on 32 vCPUs (AMD EPYC 9755).", "r²SCAN relaxation of a bicrystal and its third vector, in our DFT code, 2 runs (68 atoms): 83 to 216 s each on 16 vCPUs (AMD EPYC 9755, Intel Xeon)."]}